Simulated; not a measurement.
{"formula": "TlTa3O6(SeO3)2", "space_group": "P-3m1", "property": "relaxed structure and formation energy", "method": {"name": "r²SCAN", "program": "our DFT code", "known_error": "On oxides and halides in our tests, it missed measured formation enthalpies by 0.07 eV per atom and volumes by 1% on average. Its competing phases and elements may have used any of our builds. Put on one zero, their energies agreed within 0.13 meV per atom in nine of ten, but about one magnetic run in fifty ended in another state."}, "notes": ["A learned potential took the relaxation's first steps, and DFT finished it. No distortion of lower symmetry was looked for, except any that an order of spins or orbitals brings, so the crystal may be unstable against one.", "The values with spin–orbit coupling rest on a further run, with no atom moved. All the others leave it out. In our tests on six compounds, our DFT code and VASP differed by 0.01 eV per atom on average in the coupling's effect on the formation energy.", "The hull is built from a list of measured and predicted phases of these elements, in the same method. Most of those were relaxed by a learned potential and then loosely by DFT, which in a few left the potential's cell as it was.", "In our tests the cohesive energies of 22 transition metals missed by 0.4 eV per atom on average, and a compound carries its elements' errors in proportion.", "Without spin–orbit coupling, which lowers free atoms of Tl, Pb, Bi and Po, the cohesive energy is too high.", "A label such as Ta1 counts that element's sites, in the structure's order.", "The formation energy is relative to hcp Tl, bcc Ta, trigonal Se and O₂ molecules.", "Our list of phases has no other structure of this formula, so none was compared.", "In a wide-gap oxide of Ti, V, Nb, Ta, Mo or W, the gap in r²SCAN is typically 0 to 15% below the measured edge of absorption, by our tests."], "structure": {"cell": {"a": 5.542, "c": 10.209}, "sites": [["Tl", "1a", 0, 0, 0], ["Ta", "1b", 0, 0, 0.5], ["Ta", "2d", "1/3", "2/3", 0.2923], ["Se", "2d", "1/3", "2/3", 0.7616], ["O", "6i", 0.1658, 0.8342, 0.3868], ["O", "6i", 0.4927, 0.5073, 0.838]], "relaxed_in": "r²SCAN", "before_relaxation": {"source": "a guess, made by putting other elements into another crystal's structure, and relaxing or resizing it with learned potentials", "space_group": "P-3m1", "cell": {"a": 5.539, "c": 10.386}, "sites": [["Tl", "1a", 0, 0, 0], ["Ta", "1b", 0, 0, 0.5], ["Ta", "2d", "1/3", "2/3", 0.2958], ["Se", "2d", "1/3", "2/3", 0.7573], ["O", "6i", 0.1659, 0.8341, 0.3889], ["O", "6i", 0.4928, 0.5072, 0.8326]]}}, "values": {"formation_energy_eV_per_atom": -2.179, "energy_above_hull_meV_per_atom": 0, "cohesive_energy_eV_per_atom": 5.8, "band_gap_eV": 3.18, "gap_is_direct": true, "least_direct_gap_eV": 3.18, "density_g_per_cm3": 6.71, "volume_Å3_per_atom": 15.09, "magnetic_order": "none", "formation_energy_with_spin_orbit_eV_per_atom": -2.164, "band_gap_with_spin_orbit_eV": 3.09, "least_direct_gap_with_spin_orbit_eV": 3.09, "dimensions_of_bonding": 3, "is_polar": false, "nearest_neighbours_Å": {"Se–O": 1.72, "Ta–O": 1.88, "Tl–O": 3.23}, "neighbours": {"Tl": "12 O at 3.23 Å", "Ta1": "6 O at 1.97 Å [TaO₆ octahedron]", "Ta2": "6 O (3 at 1.88 and 3 at 2.14 Å) [TaO₆ octahedron, uneven bonds, angles 85 to 96°]", "Se": "3 O at 1.72 Å [SeO₃ trigonal pyramid]", "O1": "2 Ta at 1.88 and 1.97 Å (175° apart)", "O2": "1 Se at 1.72 Å, 1 Ta at 2.14 Å (Se–O–Ta 114°) and 2 Tl at 3.23 Å"}, "shortest_distances_of_other_pairs_Å": {"Ta–Ta": 3.84}, "lowest_mixture_of_other_formulas": [{"formula": "Ta2O3(SeO3)2", "space_group": "P2_1/c", "share_of_atoms": 0.591, "formation_energy_eV_per_atom": -2.035, "structure_is_by_analogy": true}, {"formula": "TlTa5O13", "space_group": "Pbcm", "share_of_atoms": 0.288, "formation_energy_eV_per_atom": -2.946, "structure_is_by_analogy": true}, {"formula": "Tl2SeO3", "space_group": "P2_1/c", "share_of_atoms": 0.121, "formation_energy_eV_per_atom": -0.916, "structure_is_from": "OQMD"}], "energy_above_that_mixture_meV_per_atom": -17}, "notes_on_the_results": {"notes": ["Through its 12 O, Tl shares edges with 6 Tl, 6 Ta and 6 Se. Through its 6 O, Ta1 shares corners with 6 Ta (Ta–O–Ta 175°). Through its 6 O, Ta2 shares edges with 3 Tl, and corners with 3 Ta (Ta–O–Ta 175°) and 3 Se. Through its 3 O, Se shares edges with 3 Tl, and corners with 3 Ta.", "The relaxed crystal is itself among the listed phases, one built by analogy with a form of CsTa₃Se₂O₁₂.", "No moments survive from a start with parallel spins.", "The band gap is direct, at Γ. The conduction bands are as low at A, to within 0.01 eV."]}, "run_times": {"relaxation_and_ground_state": ["The learned potential PET-MAD, first guess at the structure, which DFT may not use (18 atoms): 15 s on 4 vCPUs (Intel Xeon).", "Our DFT code, r²SCAN single point, 2 runs (18 atoms): 7 s (36 k-points) and 9 s (48 k-points, spin-polarised) on 4 vCPUs (AMD EPYC).", "Our DFT code, r²SCAN relaxation (18 atoms, 48 k-points, 7 steps): 17 s on 4 vCPUs (AMD EPYC).", "Our DFT code, r²SCAN relaxation (18 atoms, 196 k-points, 2 steps): 5 s on 16 vCPUs (AMD EPYC).", "Our DFT code, r²SCAN single point with band energies (18 atoms, 48 k-points, bands at 51 k-points): 13 s on 16 vCPUs (AMD EPYC).", "Our DFT code, r²SCAN single point with band energies (18 atoms, 48 k-points, bands at 13 k-points): 7 s on 4 vCPUs (AMD EPYC).", "Our DFT code, r²SCAN+SOC single point with band energies (18 atoms, 36 k-points, bands at 8 k-points): 5 s on 16 vCPUs (AMD EPYC).", "Together these used 9.8 vCPU-minutes."]}}